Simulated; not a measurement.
{"formula": "AlCr5S8", "space_group": "F-43m", "property": "lattice thermal conductivity", "of": {"temperature_K": 300}, "method": {"name": "the phonons' Boltzmann equation with three-phonon, four-phonon and isotope scattering but none by spins, and wave-like tunnelling between branches, on forces from r²SCAN", "program": "The DFT code, phono3py 4.13 and FourPhonon 1.3, with our own scripts for the force constants", "known_error": "In our test of r²SCAN near 300 K on 44 crystals that are bonded in three dimensions, it lay typically 13% above single crystals' measured values and 50% above polycrystals', and one in ten was off by a factor of 2. None of those was a metal or a magnet, or held hydrogen."}, "notes": ["The conductivity is a mean over directions, for the perfect lattice as it is at 0 K, whether or not that survives to this temperature.", "The force constants were fitted to the forces in 56 randomly displaced supercells, with Born charges found by perturbation theory with PBEsol+U, on the crystal as relaxed in that, with a U of 2.8 eV on Cr.", "The forces are those of the ferromagnetic state that was calculated, at 0 K. Heat that the spins carry is left out, and so is their scattering of phonons. That scattering would lower the lattice's part, above all where the spins are disordered. In our test at 300 K, MnF₂, MnO and MnTe, and NiO and Fe₂O₃ with a U, came out at 0.7 to 1.4 times their measured conductivities, but Cr₂O₃ at 3.4 times.", "The strongest bonds set the cubic forces' share, which says little of a loosely held atom.", "The carriers' medians are weighted by the heat that each mode carries, and that of the free path needn't be the product of the other two. These medians follow whichever modes still carry the heat, so more scattering can raise them.", "Branches are counted from the lowest at each wavevector.", "The phonons' mesh has 729 wavevectors, and a listed mode's share of the heat is that of all its equivalent wavevectors together. The modes nearest Γ also stand for the longer waves that the mesh misses, so their shares, and those of the lowest frequencies, depend on the mesh.", "Tunnelling between branches is in the conductivity, and is left out of the shares of the heat and of the medians.", "The crystal is taken as perfectly ordered, and any mixing of its elements on one kind of site, as in a solid solution, would usually lower the conductivity, and greatly if their masses differ widely.", "An element's sites are numbered in the order in which the structure lists them.", "The heat capacity and the diffusivity too are the vibrations' alone.", "Wavevectors q are in the reciprocal axes of the conventional cell.", "The remaining notes are on the crystal's structure and ground state.", "r²SCAN can choose the wrong magnetic order, or give one to a crystal that really has none."], "caution": "The crystal's structure or ground state is in some doubt; see the notes after the results.", "values": {"conductivity_W_per_m_K": 16, "isotopically_pure_conductivity_W_per_m_K": 16, "conductivity_in_100_nm_grains_W_per_m_K": 6.7, "frequency_below_which_heat_is_carried_in_100_nm_grains_cm-1": {"50%": 81, "90%": 204}, "percent_of_heat_by_the_lowest_three_branches_in_100_nm_grains": 72, "lattice_thermal_diffusivity_mm2_per_s": 8.1, "isochoric_heat_capacity_MJ_per_m3_K": 2.0, "heat_carriers": {"median_free_path_nm": 170, "median_speed_km_per_s": 3.3, "median_lifetime_ps": 42, "percent_of_heat_capacity_that_carries_half_the_heat": 0.69}, "frequency_below_which_heat_is_carried_cm-1": {"50%": 58, "90%": 138}, "percent_of_heat_by_frequency_cm-1": {"0 to 40": 23, "40 to 60": 31, "60 to 80": 19, "80 to 100": 12, "100 to 120": 3, "120 to 140": 2, "140 to 160": 1, "160 to 180": 2, "180 to 200": 2, "over 200": 5}, "percent_of_heat_by_branch": {"1": 26, "2": 36, "3": 25, "4": 1, "5": 1, "6": 1, "7 to 42": 10}, "modes_that_carry_the_most_heat": [{"branch": 3, "at": "q = (1/9, 1/9, 1/9)", "equivalent_wavevectors": 8, "frequency_cm-1": 42, "speed_km_per_s": 6.6, "lifetime_ps": 90, "percent_of_heat": 7.8}, {"branch": 1, "at": "q = (2/9, 0, 0)", "equivalent_wavevectors": 6, "frequency_cm-1": 27, "speed_km_per_s": 3.6, "lifetime_ps": 310, "percent_of_heat": 5.5}, {"branch": 2, "at": "q = (2/9, 0, 0)", "equivalent_wavevectors": 6, "frequency_cm-1": 27, "speed_km_per_s": 3.6, "lifetime_ps": 310, "percent_of_heat": 5.5}, {"branch": 2, "at": "q = (2/9, 2/9, 0)", "equivalent_wavevectors": 12, "frequency_cm-1": 38, "speed_km_per_s": 3.6, "lifetime_ps": 140, "percent_of_heat": 4.4}, {"branch": 3, "at": "q = (1/3, 1/9, 1/9)", "equivalent_wavevectors": 24, "frequency_cm-1": 77, "speed_km_per_s": 5.9, "lifetime_ps": 29, "percent_of_heat": 4.2}, {"branch": 2, "at": "q = (1/3, 1/9, 1/9)", "equivalent_wavevectors": 24, "frequency_cm-1": 42, "speed_km_per_s": 3.3, "lifetime_ps": 84, "percent_of_heat": 3.9}, {"branch": 2, "at": "q = (1/9, 1/9, 1/9)", "equivalent_wavevectors": 8, "frequency_cm-1": 21, "speed_km_per_s": 3.2, "lifetime_ps": 150, "percent_of_heat": 3.2}, {"branch": 1, "at": "q = (1/9, 1/9, 1/9)", "equivalent_wavevectors": 8, "frequency_cm-1": 21, "speed_km_per_s": 3.2, "lifetime_ps": 150, "percent_of_heat": 3.2}], "heat_capacity_weighted_anharmonic_linewidth_percent_of_frequency": 0.55, "cubic_forces_at_classical_thermal_displacements_percent_of_harmonic": 17, "four_phonon_percent_of_heat_carrying_phonons_scattering": 3, "tunnelling_percent_of_conductivity": 1}, "structure": {"cell": {"a": 10.056}, "sites": [["Al", "4a", 0, 0, 0], ["Cr", "4c", 0.25, 0.25, 0.25], ["Cr", "16e", 0.6222, 0.6222, 0.6222], ["S", "16e", 0.3853, 0.3853, 0.3853], ["S", "16e", 0.8683, 0.8683, 0.8683]], "relaxed_in": "r²SCAN", "starting_structure": "a calculated one from the Open Quantum Materials Database"}, "ground_state": {"method": "r²SCAN", "program": "dft", "energy_above_hull_meV_per_atom": 0, "magnetic_order": "ferromagnetic"}, "notes_on_the_results": {"notes": ["The conductivity would be 4% higher without four-phonon scattering, and 1% lower in the relaxation-time approximation.", "Our own correction for the longest sound waves, which phono3py's mesh samples poorly, gives 14% of the conductivity.", "The grains' walls are taken to scatter every phonon. The conductivity in grains includes 0.19 W/(m K) of tunnelling, which was calculated again with the walls' scattering added to the modes' widths.", "By the fitted force constants, the lowest optical mode at Γ is 136 cm⁻¹, with 61% of its kinetic energy on Cr (61% on Cr2) and 39% on S (25% on S1 and 13% on S2); and the lowest mode of the waves that double the cell, at L, is 75 cm⁻¹, moving the atoms mostly across the wavevector, with 54% of its kinetic energy on Cr (43% on Cr2 and 11% on Cr1) and 45% on S (28% on S1 and 17% on S2). A mode can be low because its atoms are heavy, so these shares needn't show which atom is held most loosely.", "A separate calculation of its harmonic spectrum, by frozen waves, found no imaginary mode at its own wavevectors.", "The remaining notes are on the crystal's structure and ground state.", "Without a U, the gap in r²SCAN of a compound with moments on an open d shell can be several times too narrow."]}, "run_times": {"this_property": ["Drawing of randomly displaced supercells: 1 s on 4 vCPUs (AMD EPYC).", "r²SCAN single point, 60 runs (spin-polarised): from 11 s (42 atoms, 9 k-points) to 63 s (70 atoms, 16 k-points) on 16 vCPUs (AMD EPYC), summing to 26 min.", "PBEsol+U single point, 2 runs (14 atoms, spin-polarised): 14 s (4×4×4 k-mesh) and 15 s (6×6×6 k-mesh) on 4 vCPUs (AMD EPYC).", "PBEsol+U relaxation (14 atoms, 4×4×4 k-mesh, spin-polarised, 5 steps): 17 s on 4 vCPUs (AMD EPYC).", "PBEsol+U single point with band energies, 2 runs (14 atoms, 6×6×6 k-mesh, spin-polarised): 27 s (bands at 32 k-points) and 32 s (bands at 21 k-points) on 4 vCPUs (AMD EPYC).", "PBEsol+U DFPT permittivity and Born charges with their ground state (14 atoms, 5×5×5 k-mesh, further k-points of its own for the field's response, spin-polarised): 39 s on 16 vCPUs (AMD EPYC).", "phono3py and FourPhonon, phonon Boltzmann transport with three-phonon scattering and randomly sampled four-phonon processes, after a fit of force constants to given forces (14 atoms, 729 three-phonon q-points): 1.7 min on 16 vCPUs (Intel Xeon).", "Together these used 7.7 vCPU-hours."]}}